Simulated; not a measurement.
{"material": "amorphous Hf₀.₆Y₀.₄O₁.₈ on GaN", "family": "amorphous insulators on GaN and silicon carbide", "design": {"channel": "GaN", "host": "Hf", "guest": "Y", "share": 0.4, "nitrogen": 0}, "what": "one periodic stack of amorphous Hf₀.₆Y₀.₄O₁.₈ and GaN(0001), with two interfaces", "formula": "Ga120Hf21Y14H18N120O72", "method": "Quenched from the melt with the learned potential PET-MAD, and partly relaxed in r²SCAN with the channel's inner planes held. The barriers use this stack's line-up, HSE06 edges for the channel, and dielectric-dependent PBE0 edges for the vibrating glass. The channel is two mirrored halves, whose backs are capped with hydrogen and face each other across a gap.", "check_against_measurements": {"summary": "Barriers for holes were compared with 18 photoemission values from three groups, mostly of simple oxides on GaN. A change of insulator within one group's values was 0.63 eV off, against 1.03 eV for predicting no change, but among the metal oxides alone it was hardly better than predicting no change. Barriers for electrons failed the same check (1.6 eV off, no better than no change), and oxynitrides, the interface's own dipole and the other properties are unchecked.", "properties": {"barrier for holes": {"bar": "missed, with an error in a change of 0.63 eV, where 0.5 was allowed and predicting no change gives 1.03", "least_change_taken_as_resolved": "0.65 eV"}}, "failed": {"barrier for electrons": "an error in a change of 1.63 eV, against a bar of 0.50 and 1.60 for predicting no change"}}, "known_limit": "Against 12 measured cases on GaN and SiC, ten of this method's conduction edges were within about 0.8 eV, as often high as low. MgO's was about 3 eV too low, and that of an oxide of Al and Ti 1.5 eV too high. So a change in the barrier for electrons between insulators was no better than predicting none.", "caveats": ["By our own rule, a cell is partly crystallised if its cations' strongest Bragg peak is over half a perfect crystal's. Glassy ones have 0.15 to 0.4 of it, and some lie between.", "The hybrid's gaps of these glasses can miss those of real films by about 2 eV either way. Silica's is 9.9 eV against a measured 8.9 (Afanas'ev and Stesmans, 2000), and MgO's barriers on GaN are 2.3 eV for holes and 0.1 for electrons, against a measured 1.2 and 2.8 (Supardan and colleagues, 2019)."], "against_photoemission": "This very pair wasn't compared. In the check's HfO₂ on GaN, the barrier for holes is 0.31 eV above the median of 2 series of measurements (whose values span 1.3 eV). This design may miss by another amount.", "quench_ps": 13.8, "partly_crystallised": false, "strongest_bragg_peak_of_the_cations": 0.308, "barriers_ev": {"electrons": 1.613, "holes": 1.461}, "r2scan_gap_at_one_k_point_ev": 2.194, "largest_force_left_ev_angstrom": 0.06, "structure_from_learned_potential": {"lattice_angstrom": [[9.567, 5.524, 0.0], [-9.567, 5.524, 0.0], [0.0, 0.0, 44.908]], "sites_fractional": [["Ga", 0.0052, 0.5008, 0.6233], ["Ga", 0.1639, 0.836, 0.627], ["Ga", 0.0065, 0.0077, 0.6225], ["Ga", 0.17, 0.3333, 0.6261], ["Ga", 0.3378, 0.6716, 0.6258], ["Ga", 0.3375, 0.1691, 0.6235], ["Ga", 0.5042, 0.5004, 0.6231], ["Ga", 0.6793, 0.8341, 0.624], ["Ga", 0.5006, 0.0002, 0.6243], ["Ga", 0.6681, 0.3336, 0.6233], ["Ga", 0.8366, 0.6672, 0.6227], ["Ga", 0.8342, 0.1662, 0.6254], ["N", 0.171, 0.6717, 0.6109], ["N", 0.3329, 0.9986, 0.6109], ["N", 0.1733, 0.1722, 0.6096], ["N", 0.3352, 0.5019, 0.6117], ["N", 0.5083, 0.8355, 0.6116], ["N", 0.5025, 0.3342, 0.6091], ["N", 0.6695, 0.666, 0.6091], ["N", 0.8383, 0.0047, 0.6096], ["N", 0.6686, 0.167, 0.6105], ["N", 0.8369, 0.4997, 0.6103], ["N", 0.0007, 0.8365, 0.6099], ["N", 0.0029, 0.3315, 0.6107], ["Ga", 0.1677, 0.6681, 0.5674], ["Ga", 0.3327, 0.9991, 0.5673], ["Ga", 0.1679, 0.1681, 0.5665], ["Ga", 0.3329, 0.5001, 0.5675], ["Ga", 0.501, 0.8334, 0.5675], ["Ga", 0.5002, 0.3333, 0.5662], ["Ga", 0.6669, 0.6668, 0.5662], ["Ga", 0.8338, 0.0009, 0.5665], ["Ga", 0.6672, 0.1665, 0.567], ["Ga", 0.8339, 0.4999, 0.5667], ["Ga", 0.0007, 0.8338, 0.5667], ["Ga", 0.0004, 0.3325, 0.5672], ["N", 0.0, 0.5, 0.5527], ["N", 0.1667, 0.8333, 0.5527], ["N", 0.0, 0.0, 0.5527], ["N", 0.1667, 0.3333, 0.5527], ["N", 0.3333, 0.6667, 0.5527], ["N", 0.3333, 0.1667, 0.5527], ["N", 0.5, 0.5, 0.5527], ["N", 0.6667, 0.8333, 0.5527], ["N", 0.5, 0.0, 0.5527], ["N", 0.6667, 0.3333, 0.5527], ["N", 0.8333, 0.6667, 0.5527], ["N", 0.8333, 0.1667, 0.5527], ["Ga", 0.0, 0.5, 0.5091], ["Ga", 0.1667, 0.8333, 0.5091], ["Ga", 0.0, 0.0, 0.5091], ["Ga", 0.1667, 0.3333, 0.5091], ["Ga", 0.3333, 0.6667, 0.5091], ["Ga", 0.3333, 0.1667, 0.5091], ["Ga", 0.5, 0.5, 0.5091], ["Ga", 0.6667, 0.8333, 0.5091], ["Ga", 0.5, 0.0, 0.5091], ["Ga", 0.6667, 0.3333, 0.5091], ["Ga", 0.8333, 0.6667, 0.5091], ["Ga", 0.8333, 0.1667, 0.5091], ["N", 0.1667, 0.6667, 0.4949], ["N", 0.3333, 1.0, 0.4949], ["N", 0.1667, 0.1667, 0.4949], ["N", 0.3333, 0.5, 0.4949], ["N", 0.5, 0.8333, 0.4949], ["N", 0.5, 0.3333, 0.4949], ["N", 0.6667, 0.6667, 0.4949], ["N", 0.8333, 1.0, 0.4949], ["N", 0.6667, 0.1667, 0.4949], ["N", 0.8333, 0.5, 0.4949], ["N", 0.0, 0.8333, 0.4949], ["N", 1.0, 0.3333, 0.4949], ["Ga", 0.1667, 0.6667, 0.4513], ["Ga", 0.3333, 1.0, 0.4513], ["Ga", 0.1667, 0.1667, 0.4513], ["Ga", 0.3333, 0.5, 0.4513], ["Ga", 0.5, 0.8333, 0.4513], ["Ga", 0.5, 0.3333, 0.4513], ["Ga", 0.6667, 0.6667, 0.4513], ["Ga", 0.8333, 1.0, 0.4513], ["Ga", 0.6667, 0.1667, 0.4513], ["Ga", 0.8333, 0.5, 0.4513], ["Ga", 0.0, 0.8333, 0.4513], ["Ga", 1.0, 0.3333, 0.4513], ["N", 0.0, 0.5, 0.437], ["N", 0.1667, 0.8333, 0.437], ["N", 0.0, 0.0, 0.437], ["N", 0.1667, 0.3333, 0.437], ["N", 0.3333, 0.6667, 0.437], ["N", 0.3333, 0.1667, 0.437], ["N", 0.5, 0.5, 0.437], ["N", 0.6667, 0.8333, 0.437], ["N", 0.5, 0.0, 0.437], ["N", 0.6667, 0.3333, 0.437], ["N", 0.8333, 0.6667, 0.437], ["N", 0.8333, 0.1667, 0.437], ["Ga", 0.0, 0.5, 0.3935], ["Ga", 0.1667, 0.8333, 0.3935], ["Ga", 0.0, 0.0, 0.3935], ["Ga", 0.1667, 0.3333, 0.3935], ["Ga", 0.3333, 0.6667, 0.3935], ["Ga", 0.3333, 0.1667, 0.3935], ["Ga", 0.5, 0.5, 0.3935], ["Ga", 0.6667, 0.8333, 0.3935], ["Ga", 0.5, 0.0, 0.3935], ["Ga", 0.6667, 0.3333, 0.3935], ["Ga", 0.8333, 0.6667, 0.3935], ["Ga", 0.8333, 0.1667, 0.3935], ["N", 0.1667, 0.6667, 0.3792], ["N", 0.3333, 1.0, 0.3792], ["N", 0.1667, 0.1667, 0.3792], ["N", 0.3333, 0.5, 0.3792], ["N", 0.5, 0.8333, 0.3792], ["N", 0.5, 0.3333, 0.3792], ["N", 0.6667, 0.6667, 0.3792], ["N", 0.8333, 1.0, 0.3792], ["N", 0.6667, 0.1667, 0.3792], ["N", 0.8333, 0.5, 0.3792], ["N", 0.0, 0.8333, 0.3792], ["N", 1.0, 0.3333, 0.3792], ["H", 0.3333, 1.0, 0.3565], ["H", 0.1667, 0.1667, 0.3565], ["H", 0.3333, 0.5, 0.3565], ["H", 0.5, 0.8333, 0.3565], ["H", 0.6667, 0.6667, 0.3565], ["H", 0.6667, 0.1667, 0.3565], ["H", 0.8333, 0.5, 0.3565], ["H", 0.0, 0.8333, 0.3565], ["H", 1.0, 0.3333, 0.3565], ["Ga", 0.9964, 0.4986, 1.0], ["Ga", 0.1623, 0.832, 0.9982], ["Ga", 0.9973, 0.0035, 0.9986], ["Ga", 0.162, 0.3308, 0.9996], ["Ga", 0.3267, 0.6657, 0.999], ["Ga", 0.3265, 0.165, 0.001], ["Ga", 0.4972, 0.5001, 0.0003], ["Ga", 0.6634, 0.8328, 0.9994], ["Ga", 0.4942, 0.0017, 0.0007], ["Ga", 0.6651, 0.3386, 0.0009], ["Ga", 0.8333, 0.6729, 0.0002], ["Ga", 0.8204, 0.1595, 0.0004], ["N", 0.1628, 0.6657, 0.0143], ["N", 0.3255, 0.9976, 0.0145], ["N", 0.1611, 0.1664, 0.0146], ["N", 0.3294, 0.4995, 0.0133], ["N", 0.4958, 0.8323, 0.0133], ["N", 0.4947, 0.3332, 0.0145], ["N", 0.6627, 0.6665, 0.0144], ["N", 0.8294, 0.9971, 0.0143], ["N", 0.6599, 0.1696, 0.015], ["N", 0.8331, 0.5048, 0.0141], ["N", 0.9994, 0.8382, 0.0135], ["N", 0.9939, 0.3294, 0.0137], ["Ga", 0.1665, 0.6669, 0.0575], ["Ga", 0.3319, 0.9991, 0.0577], ["Ga", 0.1655, 0.1664, 0.0578], ["Ga", 0.3327, 0.5, 0.0573], ["Ga", 0.4995, 0.8329, 0.0572], ["Ga", 0.4993, 0.3332, 0.0579], ["Ga", 0.6664, 0.6669, 0.0578], ["Ga", 0.8333, 0.9995, 0.0576], ["Ga", 0.666, 0.167, 0.058], ["Ga", 0.8338, 0.5008, 0.0577], ["Ga", 0.0007, 0.8346, 0.0572], ["Ga", 0.9993, 0.3328, 0.0573], ["N", 0.0, 0.5, 0.0721], ["N", 0.1667, 0.8333, 0.0721], ["N", 0.0, 0.0, 0.0721], ["N", 0.1667, 0.3333, 0.0721], ["N", 0.3333, 0.6667, 0.0721], ["N", 0.3333, 0.1667, 0.0721], ["N", 0.5, 0.5, 0.0721], ["N", 0.6667, 0.8333, 0.0721], ["N", 0.5, 0.0, 0.0721], ["N", 0.6667, 0.3333, 0.0721], ["N", 0.8333, 0.6667, 0.0721], ["N", 0.8333, 0.1667, 0.0721], ["Ga", 0.0, 0.5, 0.1157], ["Ga", 0.1667, 0.8333, 0.1157], ["Ga", 0.0, 0.0, 0.1157], ["Ga", 0.1667, 0.3333, 0.1157], ["Ga", 0.3333, 0.6667, 0.1157], ["Ga", 0.3333, 0.1667, 0.1157], ["Ga", 0.5, 0.5, 0.1157], ["Ga", 0.6667, 0.8333, 0.1157], ["Ga", 0.5, 0.0, 0.1157], ["Ga", 0.6667, 0.3333, 0.1157], ["Ga", 0.8333, 0.6667, 0.1157], ["Ga", 0.8333, 0.1667, 0.1157], ["N", 0.1667, 0.6667, 0.1299], ["N", 0.3333, 1.0, 0.1299], ["N", 0.1667, 0.1667, 0.1299], ["N", 0.3333, 0.5, 0.1299], ["N", 0.5, 0.8333, 0.1299], ["N", 0.5, 0.3333, 0.1299], ["N", 0.6667, 0.6667, 0.1299], ["N", 0.8333, 1.0, 0.1299], ["N", 0.6667, 0.1667, 0.1299], ["N", 0.8333, 0.5, 0.1299], ["N", 0.0, 0.8333, 0.1299], ["N", 1.0, 0.3333, 0.1299], ["Ga", 0.1667, 0.6667, 0.1735], ["Ga", 0.3333, 1.0, 0.1735], ["Ga", 0.1667, 0.1667, 0.1735], ["Ga", 0.3333, 0.5, 0.1735], ["Ga", 0.5, 0.8333, 0.1735], ["Ga", 0.5, 0.3333, 0.1735], ["Ga", 0.6667, 0.6667, 0.1735], ["Ga", 0.8333, 1.0, 0.1735], ["Ga", 0.6667, 0.1667, 0.1735], ["Ga", 0.8333, 0.5, 0.1735], ["Ga", 0.0, 0.8333, 0.1735], ["Ga", 1.0, 0.3333, 0.1735], ["N", 0.0, 0.5, 0.1878], ["N", 0.1667, 0.8333, 0.1878], ["N", 0.0, 0.0, 0.1878], ["N", 0.1667, 0.3333, 0.1878], ["N", 0.3333, 0.6667, 0.1878], ["N", 0.3333, 0.1667, 0.1878], ["N", 0.5, 0.5, 0.1878], ["N", 0.6667, 0.8333, 0.1878], ["N", 0.5, 0.0, 0.1878], ["N", 0.6667, 0.3333, 0.1878], ["N", 0.8333, 0.6667, 0.1878], ["N", 0.8333, 0.1667, 0.1878], ["Ga", 0.0, 0.5, 0.2313], ["Ga", 0.1667, 0.8333, 0.2313], ["Ga", 0.0, 0.0, 0.2313], ["Ga", 0.1667, 0.3333, 0.2313], ["Ga", 0.3333, 0.6667, 0.2313], ["Ga", 0.3333, 0.1667, 0.2313], ["Ga", 0.5, 0.5, 0.2313], ["Ga", 0.6667, 0.8333, 0.2313], ["Ga", 0.5, 0.0, 0.2313], ["Ga", 0.6667, 0.3333, 0.2313], ["Ga", 0.8333, 0.6667, 0.2313], ["Ga", 0.8333, 0.1667, 0.2313], ["N", 0.1667, 0.6667, 0.2456], ["N", 0.3333, 1.0, 0.2456], ["N", 0.1667, 0.1667, 0.2456], ["N", 0.3333, 0.5, 0.2456], ["N", 0.5, 0.8333, 0.2456], ["N", 0.5, 0.3333, 0.2456], ["N", 0.6667, 0.6667, 0.2456], ["N", 0.8333, 1.0, 0.2456], ["N", 0.6667, 0.1667, 0.2456], ["N", 0.8333, 0.5, 0.2456], ["N", 0.0, 0.8333, 0.2456], ["N", 1.0, 0.3333, 0.2456], ["H", 0.3333, 1.0, 0.2683], ["H", 0.1667, 0.1667, 0.2683], ["H", 0.3333, 0.5, 0.2683], ["H", 0.5, 0.8333, 0.2683], ["H", 0.6667, 0.6667, 0.2683], ["H", 0.6667, 0.1667, 0.2683], ["H", 0.8333, 0.5, 0.2683], ["H", 0.0, 0.8333, 0.2683], ["H", 1.0, 0.3333, 0.2683], ["O", 0.8777, 0.4536, 0.7771], ["Hf", 0.6762, 0.5079, 0.6895], ["O", 0.4282, 0.3196, 0.8089], ["Y", 0.5038, 0.8554, 0.9319], ["O", 0.0635, 0.9821, 0.719], ["O", 0.5585, 0.6697, 0.8342], ["O", 0.361, 0.0735, 0.8459], ["Hf", 0.173, 0.3674, 0.7499], ["O", 0.5055, 0.0122, 0.6657], ["O", 0.0535, 0.2097, 0.8985], ["O", 0.8276, 0.6841, 0.7205], ["O", 0.8092, 0.5869, 0.8504], ["O", 0.3484, 0.4554, 0.774], ["O", 0.525, 0.5079, 0.6642], ["Hf", 0.1977, 0.1587, 0.6943], ["O", 0.7031, 0.5845, 0.7714], ["O", 0.7921, 0.1393, 0.9606], ["O", 0.1383, 0.1794, 0.7743], ["Hf", 0.6738, 0.5297, 0.9355], ["O", 0.0325, 0.0255, 0.6638], ["O", 0.6454, 0.3894, 0.9021], ["O", 0.0017, 0.4853, 0.9587], ["O", 0.4751, 0.8938, 0.8548], ["Hf", 0.9066, 0.3291, 0.8082], ["O", 0.9732, 0.4556, 0.8446], ["O", 0.3243, 0.027, 0.7887], ["Hf", 0.0608, 0.3697, 0.872], ["O", 0.3157, 0.1628, 0.9603], ["O", 0.0115, 0.8083, 0.7818], ["Y", 0.4985, 0.1779, 0.9341], ["O", 0.0215, 0.4911, 0.664], ["O", 0.1644, 0.3258, 0.9577], ["O", 0.3272, 0.3286, 0.912], ["O", 0.2965, 0.7762, 0.9052], ["O", 0.0895, 0.3746, 0.7917], ["O", 0.5363, 0.0506, 0.9021], ["O", 0.619, 0.3446, 0.7196], ["Y", 0.4911, 0.3785, 0.7572], ["Hf", 0.7369, 0.2664, 0.7462], ["O", 0.0161, 0.2099, 0.7226], ["O", 0.3155, 0.655, 0.9569], ["Y", 0.2007, 0.943, 0.7487], ["O", 0.7611, 0.9593, 0.8976], ["Hf", 0.7918, 0.4199, 0.8721], ["O", 0.9025, 0.1865, 0.8411], ["O", 0.5586, 0.5403, 0.7206], ["O", 0.1437, 0.1411, 0.8349], ["Hf", 0.4885, 0.182, 0.8136], ["Y", 0.7383, 0.6971, 0.8162], ["O", 0.8325, 0.6642, 0.6644], ["Y", 0.9191, 0.0493, 0.7595], ["Hf", 0.9857, 0.3221, 0.6898], ["O", 0.3473, 0.1762, 0.6649], ["Hf", 0.1291, 0.651, 0.932], ["O", 0.3424, 0.1066, 0.7181], ["O", 0.6657, 0.8344, 0.9576], ["O", 0.681, 0.258, 0.8391], ["O", 0.3438, 0.6839, 0.6669], ["Y", 0.1575, 0.6716, 0.6912], ["O", 0.8329, 0.164, 0.6669], ["O", 0.7674, 0.6965, 0.9051], ["Hf", 0.9048, 0.855, 0.6879], ["O", 0.4648, 0.6505, 0.9062], ["Y", 0.9594, 0.0445, 0.8649], ["O", 0.2959, 0.0628, 0.907], ["Y", 0.6329, 0.9387, 0.6923], ["O", 0.8198, 0.6918, 0.9593], ["O", 0.6207, 0.1026, 0.719], ["O", 0.2343, 0.441, 0.846], ["O", 0.6485, 0.3365, 0.6644], ["O", 0.1391, 0.7938, 0.9582], ["Hf", 0.1827, 0.138, 0.9267], ["O", 0.1811, 0.4967, 0.7168], ["O", 0.5209, 0.7526, 0.7211], ["O", 0.6601, 0.3686, 0.9602], ["O", 0.8564, 0.294, 0.8927], ["O", 0.7538, 0.8502, 0.7785], ["Y", 0.4104, 0.6681, 0.861], ["O", 0.9983, 0.0163, 0.9561], ["Hf", 0.9154, 0.6354, 0.758], ["Y", 0.15, 0.9519, 0.8224], ["O", 0.1322, 0.8245, 0.6671], ["O", 0.5039, 0.5117, 0.9576], ["O", 0.7323, 0.8467, 0.664], ["O", 0.0984, 0.722, 0.7346], ["O", 0.8169, 0.1767, 0.7739], ["Hf", 0.3343, 0.4892, 0.9318], ["O", 0.1583, 0.488, 0.9075], ["O", 0.5905, 0.2545, 0.7745], ["O", 0.7992, 0.9104, 0.7191], ["O", 0.1685, 0.3197, 0.6682], ["O", 0.9624, 0.5948, 0.9007], ["Hf", 0.6719, 0.7306, 0.7425], ["O", 0.0087, 0.9374, 0.9016], ["O", 0.9237, 0.8579, 0.8416], ["O", 0.4809, 0.0022, 0.9603], ["Hf", 0.5085, 0.1658, 0.6913], ["Y", 0.6813, 0.072, 0.8687], ["Hf", 0.3387, 0.9428, 0.8795], ["O", 0.1412, 0.8242, 0.8606], ["Hf", 0.9448, 0.7466, 0.8783], ["O", 0.3006, 0.3285, 0.7212], ["Y", 0.958, 0.2866, 0.9372], ["Hf", 0.2423, 0.3197, 0.8121], ["O", 0.8862, 0.3849, 0.7173], ["Y", 0.3861, 0.5438, 0.6954], ["Hf", 0.8291, 0.8717, 0.9309]]}, "structure_after_r2scan": {"lattice_angstrom": [[9.567, 5.524, 0.0], [-9.567, 5.524, 0.0], [0.0, 0.0, 44.908]], "sites_fractional": [["Ga", 0.0064, 0.5007, 0.6239], ["Ga", 0.1672, 0.836, 0.6268], ["Ga", 0.0067, 0.0059, 0.6232], ["Ga", 0.1704, 0.3328, 0.6264], ["Ga", 0.3394, 0.6723, 0.6265], ["Ga", 0.3376, 0.1691, 0.624], ["Ga", 0.5052, 0.5006, 0.6233], ["Ga", 0.6782, 0.8341, 0.6242], ["Ga", 0.5012, 0.0013, 0.6242], ["Ga", 0.6683, 0.3335, 0.6237], ["Ga", 0.8378, 0.6677, 0.6235], ["Ga", 0.8345, 0.1659, 0.6255], ["N", 0.1725, 0.6707, 0.611], ["N", 0.3342, 0.0002, 0.6107], ["N", 0.1729, 0.171, 0.61], ["N", 0.3361, 0.5022, 0.612], ["N", 0.5085, 0.8362, 0.6116], ["N", 0.5028, 0.334, 0.6093], ["N", 0.6709, 0.6665, 0.6094], ["N", 0.839, 0.0038, 0.61], ["N", 0.6694, 0.1676, 0.6105], ["N", 0.8378, 0.5001, 0.6108], ["N", 0.0022, 0.8359, 0.6103], ["N", 0.0037, 0.3316, 0.6108], ["Ga", 0.1679, 0.6679, 0.5676], ["Ga", 0.3328, 0.9996, 0.5672], ["Ga", 0.1677, 0.1679, 0.5668], ["Ga", 0.333, 0.5002, 0.5678], ["Ga", 0.501, 0.8334, 0.5675], ["Ga", 0.5001, 0.3332, 0.5664], ["Ga", 0.6672, 0.6668, 0.5664], ["Ga", 0.8341, 0.0009, 0.5668], ["Ga", 0.6673, 0.1667, 0.5671], ["Ga", 0.834, 0.5, 0.567], ["Ga", 0.0008, 0.8337, 0.567], ["Ga", 0.0006, 0.3326, 0.5674], ["N", 0.0, 0.5, 0.5527], ["N", 0.1667, 0.8333, 0.5527], ["N", 0.0, 0.0, 0.5527], ["N", 0.1667, 0.3333, 0.5527], ["N", 0.3333, 0.6667, 0.5527], ["N", 0.3333, 0.1667, 0.5527], ["N", 0.5, 0.5, 0.5527], ["N", 0.6667, 0.8333, 0.5527], ["N", 0.5, 0.0, 0.5527], ["N", 0.6667, 0.3333, 0.5527], ["N", 0.8333, 0.6667, 0.5527], ["N", 0.8333, 0.1667, 0.5527], ["Ga", 0.0, 0.5, 0.5091], ["Ga", 0.1667, 0.8333, 0.5091], ["Ga", 0.0, 0.0, 0.5091], ["Ga", 0.1667, 0.3333, 0.5091], ["Ga", 0.3333, 0.6667, 0.5091], ["Ga", 0.3333, 0.1667, 0.5091], ["Ga", 0.5, 0.5, 0.5091], ["Ga", 0.6667, 0.8333, 0.5091], ["Ga", 0.5, 0.0, 0.5091], ["Ga", 0.6667, 0.3333, 0.5091], ["Ga", 0.8333, 0.6667, 0.5091], ["Ga", 0.8333, 0.1667, 0.5091], ["N", 0.1667, 0.6667, 0.4949], ["N", 0.3333, 1.0, 0.4949], ["N", 0.1667, 0.1667, 0.4949], ["N", 0.3333, 0.5, 0.4949], ["N", 0.5, 0.8333, 0.4949], ["N", 0.5, 0.3333, 0.4949], ["N", 0.6667, 0.6667, 0.4949], ["N", 0.8333, 1.0, 0.4949], ["N", 0.6667, 0.1667, 0.4949], ["N", 0.8333, 0.5, 0.4949], ["N", 0.0, 0.8333, 0.4949], ["N", 1.0, 0.3333, 0.4949], ["Ga", 0.1667, 0.6667, 0.4513], ["Ga", 0.3333, 1.0, 0.4513], ["Ga", 0.1667, 0.1667, 0.4513], ["Ga", 0.3333, 0.5, 0.4513], ["Ga", 0.5, 0.8333, 0.4513], ["Ga", 0.5, 0.3333, 0.4513], ["Ga", 0.6667, 0.6667, 0.4513], ["Ga", 0.8333, 1.0, 0.4513], ["Ga", 0.6667, 0.1667, 0.4513], ["Ga", 0.8333, 0.5, 0.4513], ["Ga", 0.0, 0.8333, 0.4513], ["Ga", 1.0, 0.3333, 0.4513], ["N", 0.0, 0.5, 0.437], ["N", 0.1667, 0.8333, 0.437], ["N", 0.0, 0.0, 0.437], ["N", 0.1667, 0.3333, 0.437], ["N", 0.3333, 0.6667, 0.437], ["N", 0.3333, 0.1667, 0.437], ["N", 0.5, 0.5, 0.437], ["N", 0.6667, 0.8333, 0.437], ["N", 0.5, 0.0, 0.437], ["N", 0.6667, 0.3333, 0.437], ["N", 0.8333, 0.6667, 0.437], ["N", 0.8333, 0.1667, 0.437], ["Ga", 0.0, 0.5, 0.3935], ["Ga", 0.1667, 0.8333, 0.3935], ["Ga", 0.0, 0.0, 0.3935], ["Ga", 0.1667, 0.3333, 0.3935], ["Ga", 0.3333, 0.6667, 0.3935], ["Ga", 0.3333, 0.1667, 0.3935], ["Ga", 0.5, 0.5, 0.3935], ["Ga", 0.6667, 0.8333, 0.3935], ["Ga", 0.5, 0.0, 0.3935], ["Ga", 0.6667, 0.3333, 0.3935], ["Ga", 0.8333, 0.6667, 0.3935], ["Ga", 0.8333, 0.1667, 0.3935], ["N", 0.1667, 0.6667, 0.3792], ["N", 0.3333, 1.0, 0.3792], ["N", 0.1667, 0.1667, 0.3792], ["N", 0.3333, 0.5, 0.3792], ["N", 0.5, 0.8333, 0.3792], ["N", 0.5, 0.3333, 0.3792], ["N", 0.6667, 0.6667, 0.3792], ["N", 0.8333, 1.0, 0.3792], ["N", 0.6667, 0.1667, 0.3792], ["N", 0.8333, 0.5, 0.3792], ["N", 0.0, 0.8333, 0.3792], ["N", 1.0, 0.3333, 0.3792], ["H", 0.3333, 1.0, 0.3565], ["H", 0.1667, 0.1667, 0.3565], ["H", 0.3333, 0.5, 0.3565], ["H", 0.5, 0.8333, 0.3565], ["H", 0.6667, 0.6667, 0.3565], ["H", 0.6667, 0.1667, 0.3565], ["H", 0.8333, 0.5, 0.3565], ["H", 0.0, 0.8333, 0.3565], ["H", 1.0, 0.3333, 0.3565], ["Ga", 0.9974, 0.4966, 0.0001], ["Ga", 0.162, 0.8296, 0.9983], ["Ga", 0.9976, 0.0023, 0.9989], ["Ga", 0.1627, 0.3298, 0.9998], ["Ga", 0.3274, 0.664, 0.9992], ["Ga", 0.3269, 0.1637, 0.0012], ["Ga", 0.4976, 0.4993, 0.0005], ["Ga", 0.6642, 0.8318, 0.9998], ["Ga", 0.4945, 0.9999, 0.0007], ["Ga", 0.665, 0.3372, 0.0011], ["Ga", 0.8329, 0.6704, 0.0002], ["Ga", 0.8211, 0.1591, 0.0008], ["N", 0.1634, 0.6641, 0.0143], ["N", 0.3257, 0.9959, 0.0145], ["N", 0.1616, 0.1652, 0.0146], ["N", 0.3299, 0.4984, 0.0135], ["N", 0.4964, 0.831, 0.0134], ["N", 0.495, 0.3324, 0.0147], ["N", 0.6633, 0.6653, 0.0145], ["N", 0.8299, 0.9963, 0.0145], ["N", 0.6599, 0.1683, 0.0151], ["N", 0.8339, 0.5033, 0.014], ["N", 0.9991, 0.8364, 0.0135], ["N", 0.9948, 0.3282, 0.014], ["Ga", 0.1665, 0.6667, 0.0575], ["Ga", 0.3319, 0.9989, 0.0576], ["Ga", 0.1655, 0.1663, 0.0578], ["Ga", 0.3328, 0.4999, 0.0574], ["Ga", 0.4996, 0.8328, 0.0573], ["Ga", 0.4993, 0.3332, 0.0579], ["Ga", 0.6664, 0.6668, 0.0578], ["Ga", 0.8333, 0.9994, 0.0577], ["Ga", 0.6658, 0.1669, 0.0581], ["Ga", 0.8339, 0.5008, 0.0577], ["Ga", 0.0006, 0.8343, 0.0572], ["Ga", 0.9995, 0.3326, 0.0575], ["N", 0.0, 0.5, 0.0721], ["N", 0.1667, 0.8333, 0.0721], ["N", 0.0, 0.0, 0.0721], ["N", 0.1667, 0.3333, 0.0721], ["N", 0.3333, 0.6667, 0.0721], ["N", 0.3333, 0.1667, 0.0721], ["N", 0.5, 0.5, 0.0721], ["N", 0.6667, 0.8333, 0.0721], ["N", 0.5, 0.0, 0.0721], ["N", 0.6667, 0.3333, 0.0721], ["N", 0.8333, 0.6667, 0.0721], ["N", 0.8333, 0.1667, 0.0721], ["Ga", 0.0, 0.5, 0.1157], ["Ga", 0.1667, 0.8333, 0.1157], ["Ga", 0.0, 0.0, 0.1157], ["Ga", 0.1667, 0.3333, 0.1157], ["Ga", 0.3333, 0.6667, 0.1157], ["Ga", 0.3333, 0.1667, 0.1157], ["Ga", 0.5, 0.5, 0.1157], ["Ga", 0.6667, 0.8333, 0.1157], ["Ga", 0.5, 0.0, 0.1157], ["Ga", 0.6667, 0.3333, 0.1157], ["Ga", 0.8333, 0.6667, 0.1157], ["Ga", 0.8333, 0.1667, 0.1157], ["N", 0.1667, 0.6667, 0.1299], ["N", 0.3333, 1.0, 0.1299], ["N", 0.1667, 0.1667, 0.1299], ["N", 0.3333, 0.5, 0.1299], ["N", 0.5, 0.8333, 0.1299], ["N", 0.5, 0.3333, 0.1299], ["N", 0.6667, 0.6667, 0.1299], ["N", 0.8333, 1.0, 0.1299], ["N", 0.6667, 0.1667, 0.1299], ["N", 0.8333, 0.5, 0.1299], ["N", 0.0, 0.8333, 0.1299], ["N", 1.0, 0.3333, 0.1299], ["Ga", 0.1667, 0.6667, 0.1735], ["Ga", 0.3333, 1.0, 0.1735], ["Ga", 0.1667, 0.1667, 0.1735], ["Ga", 0.3333, 0.5, 0.1735], ["Ga", 0.5, 0.8333, 0.1735], ["Ga", 0.5, 0.3333, 0.1735], ["Ga", 0.6667, 0.6667, 0.1735], ["Ga", 0.8333, 1.0, 0.1735], ["Ga", 0.6667, 0.1667, 0.1735], ["Ga", 0.8333, 0.5, 0.1735], ["Ga", 0.0, 0.8333, 0.1735], ["Ga", 1.0, 0.3333, 0.1735], ["N", 0.0, 0.5, 0.1878], ["N", 0.1667, 0.8333, 0.1878], ["N", 0.0, 0.0, 0.1878], ["N", 0.1667, 0.3333, 0.1878], ["N", 0.3333, 0.6667, 0.1878], ["N", 0.3333, 0.1667, 0.1878], ["N", 0.5, 0.5, 0.1878], ["N", 0.6667, 0.8333, 0.1878], ["N", 0.5, 0.0, 0.1878], ["N", 0.6667, 0.3333, 0.1878], ["N", 0.8333, 0.6667, 0.1878], ["N", 0.8333, 0.1667, 0.1878], ["Ga", 0.0, 0.5, 0.2313], ["Ga", 0.1667, 0.8333, 0.2313], ["Ga", 0.0, 0.0, 0.2313], ["Ga", 0.1667, 0.3333, 0.2313], ["Ga", 0.3333, 0.6667, 0.2313], ["Ga", 0.3333, 0.1667, 0.2313], ["Ga", 0.5, 0.5, 0.2313], ["Ga", 0.6667, 0.8333, 0.2313], ["Ga", 0.5, 0.0, 0.2313], ["Ga", 0.6667, 0.3333, 0.2313], ["Ga", 0.8333, 0.6667, 0.2313], ["Ga", 0.8333, 0.1667, 0.2313], ["N", 0.1667, 0.6667, 0.2456], ["N", 0.3333, 1.0, 0.2456], ["N", 0.1667, 0.1667, 0.2456], ["N", 0.3333, 0.5, 0.2456], ["N", 0.5, 0.8333, 0.2456], ["N", 0.5, 0.3333, 0.2456], ["N", 0.6667, 0.6667, 0.2456], ["N", 0.8333, 1.0, 0.2456], ["N", 0.6667, 0.1667, 0.2456], ["N", 0.8333, 0.5, 0.2456], ["N", 0.0, 0.8333, 0.2456], ["N", 1.0, 0.3333, 0.2456], ["H", 0.3333, 1.0, 0.2683], ["H", 0.1667, 0.1667, 0.2683], ["H", 0.3333, 0.5, 0.2683], ["H", 0.5, 0.8333, 0.2683], ["H", 0.6667, 0.6667, 0.2683], ["H", 0.6667, 0.1667, 0.2683], ["H", 0.8333, 0.5, 0.2683], ["H", 0.0, 0.8333, 0.2683], ["H", 1.0, 0.3333, 0.2683], ["O", 0.8717, 0.4459, 0.7774], ["Hf", 0.6736, 0.5049, 0.6899], ["O", 0.4259, 0.314, 0.8096], ["Y", 0.5055, 0.8522, 0.9318], ["O", 0.0517, 0.9758, 0.7205], ["O", 0.5645, 0.6651, 0.8346], ["O", 0.3599, 0.0647, 0.8461], ["Hf", 0.1704, 0.3613, 0.7504], ["O", 0.5027, 0.0119, 0.6654], ["O", 0.0574, 0.2049, 0.8986], ["O", 0.8215, 0.6824, 0.7212], ["O", 0.8095, 0.5797, 0.8509], ["O", 0.3455, 0.4481, 0.7744], ["O", 0.5251, 0.5068, 0.6643], ["Hf", 0.1906, 0.152, 0.6952], ["O", 0.6968, 0.5753, 0.7716], ["O", 0.794, 0.14, 0.9612], ["O", 0.1339, 0.1719, 0.7746], ["Hf", 0.669, 0.5242, 0.9351], ["O", 0.0271, 0.0182, 0.6646], ["O", 0.6453, 0.3822, 0.9023], ["O", 0.0044, 0.4799, 0.9591], ["O", 0.4757, 0.8854, 0.8558], ["Hf", 0.9022, 0.3219, 0.8083], ["O", 0.9734, 0.4482, 0.8446], ["O", 0.3193, 0.0222, 0.7889], ["Hf", 0.0615, 0.3634, 0.8718], ["O", 0.3153, 0.1585, 0.9606], ["O", 0.0049, 0.7951, 0.7831], ["Y", 0.4982, 0.1739, 0.934], ["O", 0.0254, 0.4911, 0.6645], ["O", 0.1658, 0.3231, 0.958], ["O", 0.332, 0.3252, 0.9128], ["O", 0.2966, 0.7723, 0.9063], ["O", 0.0863, 0.3675, 0.7923], ["O", 0.5369, 0.0461, 0.9024], ["O", 0.6147, 0.3385, 0.7199], ["Y", 0.4877, 0.3711, 0.7575], ["Hf", 0.7303, 0.2558, 0.7461], ["O", 0.0184, 0.2047, 0.7218], ["O", 0.3173, 0.6515, 0.9572], ["Y", 0.1927, 0.9366, 0.7495], ["O", 0.7625, 0.9569, 0.8984], ["Hf", 0.791, 0.4125, 0.8724], ["O", 0.9016, 0.1799, 0.8413], ["O", 0.555, 0.5344, 0.7209], ["O", 0.1426, 0.1338, 0.8355], ["Hf", 0.485, 0.1761, 0.8138], ["Y", 0.7425, 0.6899, 0.8164], ["O", 0.8317, 0.6656, 0.6652], ["Y", 0.9149, 0.0422, 0.7589], ["Hf", 0.9849, 0.3193, 0.6899], ["O", 0.344, 0.1764, 0.6654], ["Hf", 0.128, 0.6456, 0.9322], ["O", 0.333, 0.0962, 0.718], ["O", 0.668, 0.8331, 0.958], ["O", 0.6805, 0.2509, 0.839], ["O", 0.3536, 0.6875, 0.6679], ["Y", 0.1607, 0.6709, 0.692], ["O", 0.8343, 0.1645, 0.6668], ["O", 0.7659, 0.6916, 0.9052], ["Hf", 0.8908, 0.8529, 0.689], ["O", 0.4652, 0.6459, 0.9064], ["Y", 0.958, 0.0381, 0.8655], ["O", 0.2962, 0.0569, 0.9073], ["Y", 0.6089, 0.9196, 0.6931], ["O", 0.8162, 0.6846, 0.9592], ["O", 0.6102, 0.0924, 0.7192], ["O", 0.2359, 0.4342, 0.8464], ["O", 0.6463, 0.3343, 0.6648], ["O", 0.1372, 0.7875, 0.9585], ["Hf", 0.1842, 0.1335, 0.9266], ["O", 0.1778, 0.4912, 0.7174], ["O", 0.5072, 0.7404, 0.7236], ["O", 0.6564, 0.3662, 0.9606], ["O", 0.8573, 0.288, 0.8929], ["O", 0.7545, 0.844, 0.7791], ["Y", 0.4139, 0.6612, 0.8606], ["O", 0.9982, 0.0135, 0.9565], ["Hf", 0.9095, 0.6272, 0.758], ["Y", 0.1474, 0.9431, 0.8231], ["O", 0.1488, 0.8251, 0.6669], ["O", 0.5026, 0.5104, 0.958], ["O", 0.7216, 0.8429, 0.6647], ["O", 0.0923, 0.7163, 0.7348], ["O", 0.8137, 0.1694, 0.7736], ["Hf", 0.3326, 0.4849, 0.9318], ["O", 0.1571, 0.4817, 0.9076], ["O", 0.5859, 0.2452, 0.7746], ["O", 0.7835, 0.9042, 0.7199], ["O", 0.17, 0.3187, 0.6685], ["O", 0.9599, 0.5882, 0.9014], ["Hf", 0.6628, 0.7227, 0.7439], ["O", 0.008, 0.9309, 0.9022], ["O", 0.9234, 0.8516, 0.8424], ["O", 0.4812, 0.9983, 0.9604], ["Hf", 0.5025, 0.162, 0.6913], ["Y", 0.6807, 0.0663, 0.8687], ["Hf", 0.3391, 0.9364, 0.8799], ["O", 0.1402, 0.8177, 0.8616], ["Hf", 0.9429, 0.7396, 0.8787], ["O", 0.2986, 0.3214, 0.722], ["Y", 0.9589, 0.2809, 0.9369], ["Hf", 0.2392, 0.3114, 0.8123], ["O", 0.8825, 0.3767, 0.7179], ["Y", 0.3809, 0.5337, 0.6957], ["Hf", 0.8299, 0.8668, 0.9312]]}, "definitions": "The barrier for holes is the channel's valence edge less the insulator's, and that for electrons is the insulator's conduction edge less the channel's. By our own rule, the glass's valence edge passes over one filled level for every 20 anions, which in oxides usually puts it 0.2 to 0.7 eV under the highest, and with nitrogen can put it further. Its conduction edge passes over up to as many empty levels that are spread over fewer than ten atoms.", "run_times": ["r²SCAN and HSE06 on the channel's crystal (4 atoms): 11 s on 16 vCPUs (Intel Xeon).", "melt, quench and vibrations of the glass with PET-MAD, 6 runs (98 atoms): 840 to 2,574 s each on 4 vCPUs (AMD EPYC, Intel Xeon).", "r²SCAN relaxation of the glass in the DFT code, 6 runs (98 atoms): 110 to 1,325 s each on 16 vCPUs (AMD EPYC, Intel Xeon).", "levels of the glass in the DFT code, once with HSE06 and twice with dielectric-dependent PBE0, 6 runs (98 atoms): 412 to 1,794 s each on 16 vCPUs (AMD EPYC, Intel Xeon).", "melt and quench of the insulator on the channel with PET-MAD, 10 runs (275 atoms): 1,444 to 4,737 s each on 16 vCPUs (AMD EPYC).", "r²SCAN relaxation of the stack in the DFT code, 10 runs (365 atoms): 438 to 1,143 s each on 16 vCPUs (AMD EPYC, Intel Xeon)."]}